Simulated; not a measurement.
{"formula": "Sc2NiPt9", "space_group": "P4/mmm", "property": "electric field gradients and quadrupole couplings", "method": {"name": "r²SCAN", "program": "our DFT code", "known_error": "In our tests on 74 crystals, none a known magnet or with a U, 83 quadrupole couplings lay typically 10% from the measured ones, but small ones can be far off, and in four salts with nearly degenerate d orbitals Fe's Mössbauer splittings were mostly 1.6 to 3 times too large."}, "notes": ["The gradients are for atoms at rest. Vzz is the tensor's principal value of largest size. A coupling is the size of eQVzz/h, for the isotope's tabulated quadrupole moment Q (Stone, IAEA, INDC(NDS)-0833, 2021). A site's number counts its element's sites in the structure's order. The gradients are calculated with harder PAW data than usual, which can change the gradients at elements other than Pt by about a tenth.", "Spin–orbit coupling is left out, which can move the gradients at and beside Pt. In our tests it moved some heavy elements' by next to nothing, and Bi's in Bi₂Se₃ by over half.", "The gradient at Ni is less sure than the known error says. In our repeats of gradients over 0.3 × 10²¹ V/m² that passed our other checks, our DFT code's and VASP's sizes differed by over a quarter at 17 of 48 sites of Ni and 12 of 44 of Ir, against 4% of all others.", "The remaining notes are on the crystal's structure and ground state.", "r²SCAN can give a metal moments that are too large, or that the real one lacks, and can choose the wrong order."], "caution": "Some of these results are doubtful; see the notes after them.", "values": {"sites": {"Sc": {"Vzz_1e21_V_per_m2": -0.19, "asymmetry": 0.04, "isotope": "45Sc", "quadrupole_coupling_size_MHz": 1.03, "highest_NQR_line_MHz": 0.221}, "Ni": {"Vzz_1e21_V_per_m2": 2.37, "asymmetry": 0.19, "isotope": "61Ni", "quadrupole_coupling_size_MHz": 9.28, "highest_NQR_line_MHz": 4.67}}}, "structure": {"cell": {"a": 3.939, "c": 11.845}, "sites": [["Sc", "2g", 0, 0, 0.3289], ["Ni", "1a", 0, 0, 0], ["Pt", "1c", 0.5, 0.5, 0], ["Pt", "2e", 0, 0.5, 0.5], ["Pt", "2h", 0.5, 0.5, 0.3311], ["Pt", "4i", 0, 0.5, 0.1614]], "relaxed_in": "r²SCAN", "starting_structure": "a calculated one from the Alexandria database"}, "ground_state": {"method": "r²SCAN", "program": "our DFT code", "energy_above_hull_meV_per_atom": 19, "magnetic_order": "antiferromagnetic"}, "notes_on_the_results": {"notes": ["At Pt1, a coarser mesh of k-points changes the gradient by 18%.", "By Löwdin's projections, Pt2's d orbitals hold 8.99 electrons, and dxy + dx²−y² − (dxz + dyz)/2 − dz² is +0.08, with z along the axis of Vzz; Pt3's d orbitals hold 8.98 electrons, and dxy + dx²−y² − (dxz + dyz)/2 − dz² is +0.08, with z along the axis of Vzz; Pt4's d orbitals hold 8.99 electrons, and dxy + dx²−y² − (dxz + dyz)/2 − dz² is +0.08, with z along the axis of Vzz. These counts move charge from anions to cations, so they compare only between sites with like neighbours, and to about 0.03 electron. A positive imbalance makes Vzz more positive, but uneven p orbitals, which aren't counted, often outweigh it.", "The gradient at Pt1, Pt2, Pt3 and Pt4 is what is left of large parts that cancel. In our repeats of gradients over 0.3 × 10²¹ V/m² that passed our other checks, our DFT code's and VASP's sizes differed by over a quarter at 3 of 36 sites of Pd and 12 of 55 of Pt.", "At Sc and Ni, a coarser mesh of k-points may change the gradient by up to a quarter, or by 0.04 × 10²¹ V/m² where it is small.", "The gradients are those of the magnetic state, whose order, uneven filling of the orbitals or slight distortion can give a site a gradient or an asymmetry that the structure's symmetry forbids. Where it makes a site's atoms differ, the largest is given. Vzz runs from −6.54 to −6.09 at Pt4. An NQR line leaves out the hyperfine field of that order, which would split it."]}, "run_times": {"this_property": ["Our DFT code, r²SCAN single point with electric field gradients (24 atoms, 528 k-points, spin-polarised, 800 eV cutoff): 24 min on 16 vCPUs (AMD EPYC).", "Our DFT code, r²SCAN single point with electric field gradients (24 atoms, 280 k-points, spin-polarised, 800 eV cutoff): 49 min on 32 vCPUs (Intel Xeon).", "Our DFT code, r²SCAN single point (24 atoms, 280 k-points, spin-polarised): 87 s on 32 vCPUs (AMD EPYC).", "Together these used 33 vCPU-hours."]}}